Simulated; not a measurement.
{"material": "amorphous Al₇₃La₂₇ oxynitride with 17% N", "nominal_atomic_percent": {"Al": 30.64, "La": 11.33, "N": 9.86, "O": 48.16}, "how_its_cells_were_made": "The learned potential PET-MAD-S 1.6 cooled 6 melts of about 100 atoms (starting temperature 3500 to 3900 K) at 77 to 87 K/ps, with its pressure corrected to DFT's, to 45% of their starting temperature, and then to 300 K in a few ps. VASP, in r²SCAN+rVV10 without spin, then relaxed each glass's atoms and volume at 0 K. Springs kept the hot anions from pairing. So fast a quench leaves more disorder than a real glass has, and the composition may really crystallise or unmix.", "cell": "Number 1 of 6. One cell's values scatter about the glass's.", "atoms_in_the_cell": {"Al": 31, "La": 11, "N": 10, "O": 48}, "structure": {"method": "A learned potential's quench, last relaxed in r²SCAN+rVV10 by our DFT code.", "cubic_cell_side_angstrom": 10.984, "positions_angstrom": {"Al": [[2.78, 10.88, 7.08], [1.72, 9.78, 4.28], [5.78, 1.54, 4.0], [1.39, 8.13, 6.76], [2.32, 1.38, 9.98], [4.23, 4.04, 6.67], [5.06, 0.62, 9.0], [0.03, 5.38, 7.22], [7.39, 0.16, 10.89], [6.77, 10.24, 4.86], [1.57, 2.59, 7.17], [10.31, 1.48, 5.85], [10.9, 6.8, 4.49], [9.87, 9.33, 5.62], [2.56, 1.95, 4.8], [9.08, 9.18, 0.13], [2.57, 4.96, 3.99], [6.72, 3.36, 8.15], [10.14, 1.57, 0.26], [7.9, 2.53, 2.02], [6.18, 3.01, 10.68], [3.76, 9.46, 10.7], [4.28, 10.25, 2.56], [9.81, 2.76, 8.34], [6.34, 8.3, 1.28], [1.69, 10.78, 1.26], [7.91, 7.55, 4.07], [7.52, 2.72, 5.54], [6.56, 5.87, 6.58], [9.08, 7.41, 8.19], [3.14, 6.31, 7.12]], "La": [[5.85, 8.81, 7.88], [9.6, 10.58, 2.77], [6.31, 5.15, 2.67], [4.53, 7.49, 4.59], [1.31, 4.8, 9.84], [10.29, 3.92, 3.37], [10.89, 10.43, 8.96], [8.78, 5.52, 10.74], [4.74, 5.94, 10.09], [1.19, 7.33, 1.43], [3.47, 2.92, 1.72]], "N": [[6.92, 2.89, 3.62], [6.11, 4.0, 6.53], [9.22, 10.98, 10.65], [1.38, 6.54, 7.67], [6.87, 1.7, 0.71], [0.89, 0.86, 10.98], [8.31, 9.26, 4.62], [0.51, 8.48, 5.08], [9.67, 1.92, 2.06], [0.37, 3.69, 7.85]], "O": [[4.82, 9.23, 1.18], [9.41, 6.76, 3.53], [2.73, 2.99, 10.48], [6.41, 10.63, 9.5], [6.92, 6.3, 4.92], [6.57, 6.76, 0.46], [5.71, 9.13, 5.64], [6.53, 7.74, 2.93], [10.92, 5.56, 0.62], [3.2, 2.65, 6.38], [6.91, 4.31, 9.63], [5.77, 10.8, 3.4], [10.31, 10.93, 5.1], [2.74, 6.15, 0.11], [4.11, 1.98, 3.94], [10.25, 8.74, 1.3], [2.47, 0.1, 5.32], [7.51, 9.55, 0.92], [7.5, 6.95, 7.62], [1.24, 6.04, 3.54], [9.8, 5.84, 8.47], [3.06, 7.93, 6.22], [0.94, 10.44, 2.83], [3.3, 5.22, 5.59], [5.22, 4.06, 0.71], [5.02, 6.62, 7.08], [3.22, 9.15, 3.48], [0.92, 2.13, 5.57], [1.94, 3.35, 3.59], [3.72, 0.22, 10.11], [6.78, 0.99, 5.46], [8.26, 4.3, 1.69], [10.53, 5.47, 5.56], [2.14, 9.3, 0.37], [9.25, 2.66, 5.12], [4.45, 10.87, 7.54], [10.21, 1.17, 7.6], [9.8, 8.76, 7.3], [4.38, 8.28, 9.59], [9.81, 2.93, 10.1], [5.57, 2.29, 9.07], [3.97, 5.28, 3.01], [3.58, 4.81, 8.16], [2.01, 1.19, 8.2], [8.23, 2.84, 7.52], [1.64, 9.66, 7.6], [3.25, 0.48, 1.82], [9.0, 8.05, 9.82]]}}, "density": {"method": "The volume that VASP's r²SCAN+rVV10 gave after the learned potential's quench.", "known_error": "It was 4% from the measured density (root mean square) in 45 oxide glasses and dense films.", "g_per_cm3": 4.1}, "thermal_conductivity": {"method": "Calculated by the harmonic theory of Allen and Feldman, in r²SCAN+rVV10 without spin, by our plane-wave PAW DFT code. That relaxed the cell's atoms again at its volume, to 0.003 eV/Å, and found its force constants by perturbation theory, at 500 eV and Γ. They were interpolated to 4×4×4 wavevectors, with the long-ranged forces of the Born charges. A mode's diffusivity sums its couplings to the others by the heat flux, and we gave that sum's delta function a Gaussian's standard deviation of 1.3 meV, which is four spacings of the lower half of the modes. The modes have Bose–Einstein statistics, and the structure is frozen at every temperature. Anharmonicity, the long free paths of sound waves, any electrons' heat and a film's interfaces are left out.", "known_error": "It usually reads low, and it failed its check on films. For about 55 bulk oxide glasses at room temperature, it gave a median 0.8 of the measured value, and 0.65 to 1.1 for eight in ten. About a quarter of those were measured as diffusivities, which we multiplied by our own heat capacities. For 19 oxide and nitride films the median was 0.8 too, but that range was 0.5 to 1.6, and it predicted the changes between one laboratory's films no better than assuming none. In–Zn and In–Ga–Zn oxides read 0.45 to 0.75, and no oxide of Hf or Zr could be checked. Other temperatures are nearly unchecked, and the cold values can be much lower still, as Si₃N₄'s was at 100 K.", "at_300_k_w_per_m_k": 0.913, "along_x_y_and_z_at_300_k_w_per_m_k": [1.02, 0.861, 0.86], "by_temperature_w_per_m_k": {"100 K": 0.391, "150 K": 0.582, "200 K": 0.728, "250 K": 0.835, "300 K": 0.913, "400 K": 1.01, "500 K": 1.07, "600 K": 1.11}}, "dielectric_response": {"method": "Perturbation theory in r²SCAN+rVV10 by our DFT code, on a shifted 2×2×2 mesh, with the ions' part from the harmonic modes at Γ. One soft mode can dominate that part in a cell.", "known_error": "These weren't themselves checked against measurements. In 356 oxide cells both constants were a median 2% above those of a method in VASP, whose static constant erred by about 25% against measured oxides. That one was 1.6 to 1.8 times too high for five of nine films with much La or Zr, and only 0.4 to 0.6 of the four highest measured constants, those of Nb₂O₅, SrTa₂O₆, LaLuO₃ and a bismuth borate.", "electronic_dielectric_constant": 3.46, "static_dielectric_constant": 12.5, "mean_born_charges_e": {"Al": 2.61, "La": 3.97, "N": -2.35, "O": -2.11}}, "run_times": ["r²SCAN+rVV10 relaxation, perturbation theory with a field and Allen–Feldman sums in our DFT code (100 atoms): 407 s on 16 vCPUs (AMD EPYC)."]}